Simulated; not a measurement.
{"series": "on several surfaces: SiH₃(NiPr₂) binds at X–H and loses NiPr₂ as HNiPr₂", "what_changes": "the surface", "about": "These values are gathered from the members' own records, and the series may have further members that aren't given here. A pair of members is compared in the methods that have both. The methods disagree on it if two put it in opposite orders, each by more than any stated margin, and it's otherwise too close to tell if one is within that margin. Signs are counted likewise. A percentage is null where the mean size is within the margin. Agreement between methods doesn't show that they're right.", "quantities": [{"quantity": "the barrier from the lowest earlier minimum on the surface to the saddle, in eV", "methods_and_checks": [{"for": ["4H-SiC(0001), with one H on each top Si atom", "Si(111), with one H on each top Si atom"], "about": "Plane-wave PAW DFT on slabs in VASP 6.6.1, with no zero-point terms. A learned potential proposed the structures, r²SCAN+rVV10 converged them, and any other method is a single point on those. This sort of step hasn't been checked against measurements. Where 17 of our saddles' energies from the gas were set against experiments, mostly for small molecules on silicon and metals, r²SCAN+rVV10 was off by 0.38 eV on average (70% of their mean size), and too low in 16. On the same structures the error was 0.30 eV (55%) in rev-vdW-DF2, 0.28 eV (51%) in RPBE. These checks, and any counts of repeated searches, are from calculations in our DFT code, another code. On our DFT code's structures for 81 cases, VASP's barriers and energies differed from that code's by a mean 0.016 eV in r²SCAN+rVV10 (1.4% of their mean size), by 0.009 eV or less in HSE06-D3(BJ) and RPBE (under 1%), and by 0.031 eV in rev-vdW-DF2 (3%). In the 38 quickest of 64 cases that were repeated whole, r²SCAN+rVV10's values differed by a median 0.013 eV (1%). But three of those searches ended with another path or site, and had values up to fourfold, or 1.5 eV, apart. RPBE has no dispersion term, so can put a state that dispersion binds, as it does a large adsorbed molecule, far too high. The methods' agreement is therefore also counted without it. A value “on a cluster” is a hybrid's on the slab, corrected to the named method on a cluster that is cut from it, and so isn't independent of that hybrid's."}, {"for": ["GaN(10-10), with one NH₂ on each top Ga and one H on each top N", "aminated monoclinic HfO₂(001), with 3.8 bridging NH₂ and 3.8 bridging OH per nm²", "amorphous Si₃N₄ with 4.3 NH₂ and 4.3 NH per nm²", "hydroxylated MgO(111), with 13.1 bridging OH per nm²", "hydroxylated monoclinic HfO₂(001), with 7.6 bridging OH per nm²", "hydroxylated monoclinic ZrO₂(-111), with 4.5 bridging OH per nm²", "hydroxylated monoclinic ZrO₂(001), with 7.5 bridging OH per nm²", "hydroxylated β-Ga₂O₃(010), with 5.8 terminal OH and 5.8 bridging OH per nm²"], "about": "Plane-wave PAW DFT on slabs in VASP 6.6.1, with no zero-point terms. A learned potential proposed the structures, r²SCAN+rVV10 converged them, and any other method is a single point on those. This sort of step missed our check against measurements. Against 4 measured apparent activation energies, of silanes with silica's OH and of water with Al–CH₃, with zero-point terms added, r²SCAN+rVV10 was off by 0.27 eV on average (31% of their mean size), and too low in 2. On the same structures the error was 0.26 eV (30%) in HSE06-D3(BJ), 0.28 eV (33%) in rev-vdW-DF2, 0.48 eV (56%) in RPBE. Of 5 differences over 0.3 eV between those cases, r²SCAN+rVV10 had the right sign in 3, and was off by 0.45 eV (55%) on average. One reference was measured in supercritical CO₂, and one is our slope through two measured rates. No barrier of a metal precursor, or on a nitride, was checked. As a rough test of energies, one molecule's ligand exchanges in r²SCAN+rVV10 released this share of a whole cycle's measured heat, which includes the film's condensation: 72% for Al₂O₃. These checks, and any counts of repeated searches, are from calculations in our DFT code, another code. On our DFT code's structures for 81 cases, VASP's barriers and energies differed from that code's by a mean 0.016 eV in r²SCAN+rVV10 (1.4% of their mean size), by 0.009 eV or less in HSE06-D3(BJ) and RPBE (under 1%), and by 0.031 eV in rev-vdW-DF2 (3%). In the 38 quickest of 64 cases that were repeated whole, r²SCAN+rVV10's values differed by a median 0.013 eV (1%). But three of those searches ended with another path or site, and had values up to fourfold, or 1.5 eV, apart. RPBE has no dispersion term, so can put a state that dispersion binds, as it does a large adsorbed molecule, far too high. The methods' agreement is therefore also counted without it."}, {"for": ["Si(100)-(2×1), with one NH₂ and one H on each dimer, and every NH₂ on the same side of the row", "Si(100)-(2×1), with one OH and one H on each dimer, and every OH on the same side of the row", "Si(111), with one OH on each top Si atom", "dried amorphous SiO₂, with strained, exposed Si and 1.4 free OH per nm²", "α-cristobalite SiO₂(101) with 4.9 NH₂ per nm²"], "about": "Plane-wave PAW DFT on slabs in VASP 6.6.1, with no zero-point terms. A learned potential proposed the structures, r²SCAN+rVV10 converged them, and any other method is a single point on those. This sort of step missed our check against measurements. Against 4 measured apparent activation energies, of silanes with silica's OH and of water with Al–CH₃, with zero-point terms added, r²SCAN+rVV10 was off by 0.27 eV on average (31% of their mean size), and too low in 2. On the same structures the error was 0.26 eV (30%) in HSE06-D3(BJ), 0.28 eV (33%) in rev-vdW-DF2, 0.48 eV (56%) in RPBE. Of 5 differences over 0.3 eV between those cases, r²SCAN+rVV10 had the right sign in 3, and was off by 0.45 eV (55%) on average. One reference was measured in supercritical CO₂, and one is our slope through two measured rates. No barrier of a metal precursor, or on a nitride, was checked. As a rough test of energies, one molecule's ligand exchanges in r²SCAN+rVV10 released this share of a whole cycle's measured heat, which includes the film's condensation: 72% for Al₂O₃. These checks, and any counts of repeated searches, are from calculations in our DFT code, another code. On our DFT code's structures for 81 cases, VASP's barriers and energies differed from that code's by a mean 0.016 eV in r²SCAN+rVV10 (1.4% of their mean size), by 0.009 eV or less in HSE06-D3(BJ) and RPBE (under 1%), and by 0.031 eV in rev-vdW-DF2 (3%). In the 38 quickest of 64 cases that were repeated whole, r²SCAN+rVV10's values differed by a median 0.013 eV (1%). But three of those searches ended with another path or site, and had values up to fourfold, or 1.5 eV, apart. RPBE has no dispersion term, so can put a state that dispersion binds, as it does a large adsorbed molecule, far too high. The methods' agreement is therefore also counted without it. A value “on a cluster” is a hybrid's on the slab, corrected to the named method on a cluster that is cut from it, and so isn't independent of that hybrid's."}], "members": [{"member": "4H-SiC(0001), with one H on each top Si atom", "note": "Its own record lists a doubt.", "r²SCAN+rVV10": 2.0, "HSE06-D3(BJ)": 1.89, "rev-vdW-DF2": 1.88, "RPBE": 2.4, "ωB97M-V on a cluster": 2.11}, {"member": "GaN(10-10), with one NH₂ on each top Ga and one H on each top N", "note": "Its own record lists a doubt.", "r²SCAN+rVV10": 0.97, "HSE06-D3(BJ)": 0.93, "rev-vdW-DF2": 0.98, "RPBE": 1.42}, {"member": "Si(100)-(2×1), with one NH₂ and one H on each dimer, and every NH₂ on the same side of the row", "r²SCAN+rVV10": 0.89, "HSE06-D3(BJ)": 0.91, "rev-vdW-DF2": 0.81, "RPBE": 0.97}, {"member": "Si(100)-(2×1), with one OH and one H on each dimer, and every OH on the same side of the row", "r²SCAN+rVV10": 0.39, "CCSD(T) on a cluster": 0.39, "HSE06-D3(BJ)": 0.38, "rev-vdW-DF2": 0.32, "RPBE": 0.39, "ωB97M-V on a cluster": 0.37}, {"member": "Si(111), with one H on each top Si atom", "note": "Its own record lists a doubt.", "r²SCAN+rVV10": 1.04, "HSE06-D3(BJ)": 0.97, "rev-vdW-DF2": 0.98, "RPBE": 1.31, "ωB97M-V on a cluster": 1.19}, {"member": "Si(111), with one OH on each top Si atom", "r²SCAN+rVV10": 0.37, "CCSD(T) on a cluster": 0.42, "HSE06-D3(BJ)": 0.39, "rev-vdW-DF2": 0.28, "RPBE": 0.6, "ωB97M-V on a cluster": 0.39}, {"member": "aminated monoclinic HfO₂(001), with 3.8 bridging NH₂ and 3.8 bridging OH per nm²", "note": "Its own record lists a doubt. Its largest rise ends at a product far above its lowest.", "r²SCAN+rVV10": 0.98, "HSE06-D3(BJ)": 0.91, "rev-vdW-DF2": 0.99, "RPBE": 1.49}, {"member": "amorphous Si₃N₄ with 4.3 NH₂ and 4.3 NH per nm²", "note": "It lies at whichever site of one amorphous patch its own search chose, so a difference from another member can be that of their sites.", "r²SCAN+rVV10": 1.2, "HSE06-D3(BJ)": 1.18, "rev-vdW-DF2": 1.15, "RPBE": 1.5}, {"member": "dried amorphous SiO₂, with strained, exposed Si and 1.4 free OH per nm²", "note": "Its own record lists a doubt. It lies at whichever site of one amorphous patch its own search chose, so a difference from another member can be that of their sites.", "r²SCAN+rVV10": 0.28, "CCSD(T) on a cluster": 0.29, "HSE06-D3(BJ)": 0.28, "rev-vdW-DF2": 0.19, "RPBE": 0.42, "ωB97M-V on a cluster": 0.27}, {"member": "hydroxylated MgO(111), with 13.1 bridging OH per nm²", "note": "Its own record lists a doubt.", "r²SCAN+rVV10": 0.83, "HSE06-D3(BJ)": 0.76, "rev-vdW-DF2": 0.79, "RPBE": 1.38}, {"member": "hydroxylated monoclinic HfO₂(001), with 7.6 bridging OH per nm²", "note": "Other bonds changed too, so its value isn't this step's."}, {"member": "hydroxylated monoclinic ZrO₂(-111), with 4.5 bridging OH per nm²", "note": "Its own record lists a doubt. ", "r²SCAN+rVV10": 0.09, "HSE06-D3(BJ)": 0.13, "rev-vdW-DF2": 0.05, "RPBE": 0.09}, {"member": "hydroxylated monoclinic ZrO₂(001), with 7.5 bridging OH per nm²", "note": "Other bonds changed too, so its value isn't this step's."}, {"member": "hydroxylated β-Ga₂O₃(010), with 5.8 terminal OH and 5.8 bridging OH per nm²", "note": "Its own record lists a doubt.", "r²SCAN+rVV10": 0.37, "HSE06-D3(BJ)": 0.44, "rev-vdW-DF2": 0.33, "RPBE": 0.5}, {"member": "α-cristobalite SiO₂(101) with 4.9 NH₂ per nm²", "r²SCAN+rVV10": 1.29, "CCSD(T) on a cluster": 1.43, "HSE06-D3(BJ)": 1.31, "rev-vdW-DF2": 1.23, "RPBE": 1.27, "ωB97M-V on a cluster": 1.42}], "agreement": {"margin": 0.03, "all methods but RPBE and ωB97M-V on a cluster and CCSD(T) on a cluster": {"on_each_member's_sign": {"agree": 13, "disagree": 0}, "on_each_pair's_order": {"agree": 69, "disagree": 0, "too_close_to_tell": 9}}, "all methods": {"on_each_member's_sign": {"agree": 13, "disagree": 0}, "on_each_pair's_order": {"agree": 61, "disagree": 11, "too_close_to_tell": 6}}, "HSE06-D3(BJ) against r²SCAN+rVV10": {"on_each_member's_sign": {"agree": 13, "disagree": 0}, "on_each_pair's_order": {"agree": 72, "disagree": 0, "too_close_to_tell": 6}, "mean_difference": -0.0169, "mean_absolute_difference_as_percent_of_the_mean_size": 5.2, "mean_absolute_difference_in_changes_between_members_as_percent_of_their_mean_size": 10.4}, "rev-vdW-DF2 against r²SCAN+rVV10": {"on_each_member's_sign": {"agree": 13, "disagree": 0}, "on_each_pair's_order": {"agree": 71, "disagree": 0, "too_close_to_tell": 7}, "mean_difference": -0.0554, "mean_absolute_difference_as_percent_of_the_mean_size": 7.1, "mean_absolute_difference_in_changes_between_members_as_percent_of_their_mean_size": 7.2}, "RPBE against r²SCAN+rVV10": {"on_each_member's_sign": {"agree": 13, "disagree": 0}, "on_each_pair's_order": {"agree": 63, "disagree": 9, "too_close_to_tell": 6}, "mean_difference": 0.234, "mean_absolute_difference_as_percent_of_the_mean_size": 28.8, "mean_absolute_difference_in_changes_between_members_as_percent_of_their_mean_size": 39.7}, "ωB97M-V on a cluster against r²SCAN+rVV10": {"on_each_member's_sign": {"agree": 6, "disagree": 0}, "on_each_pair's_order": {"agree": 14, "disagree": 0, "too_close_to_tell": 1}, "mean_difference": 0.0633, "mean_absolute_difference_as_percent_of_the_mean_size": 8.2, "mean_absolute_difference_in_changes_between_members_as_percent_of_their_mean_size": 11.3}, "CCSD(T) on a cluster against r²SCAN+rVV10": {"on_each_member's_sign": {"agree": 4, "disagree": 0}, "on_each_pair's_order": {"agree": 5, "disagree": 0, "too_close_to_tell": 1}, "mean_difference": 0.05, "mean_absolute_difference_as_percent_of_the_mean_size": 8.6, "mean_absolute_difference_in_changes_between_members_as_percent_of_their_mean_size": 15.1}}}, {"quantity": "the largest rise on the whole way from the reactants to the products, any desorption included, in eV", "methods_and_checks": [{"for": ["4H-SiC(0001), with one H on each top Si atom", "Si(111), with one H on each top Si atom"], "about": "Plane-wave PAW DFT on slabs in VASP 6.6.1, with no zero-point terms. A learned potential proposed the structures, r²SCAN+rVV10 converged them, and any other method is a single point on those. This sort of step hasn't been checked against measurements. Where 17 of our saddles' energies from the gas were set against experiments, mostly for small molecules on silicon and metals, r²SCAN+rVV10 was off by 0.38 eV on average (70% of their mean size), and too low in 16. On the same structures the error was 0.30 eV (55%) in rev-vdW-DF2, 0.28 eV (51%) in RPBE. These checks, and any counts of repeated searches, are from calculations in our DFT code, another code. On our DFT code's structures for 81 cases, VASP's barriers and energies differed from that code's by a mean 0.016 eV in r²SCAN+rVV10 (1.4% of their mean size), by 0.009 eV or less in HSE06-D3(BJ) and RPBE (under 1%), and by 0.031 eV in rev-vdW-DF2 (3%). In the 38 quickest of 64 cases that were repeated whole, r²SCAN+rVV10's values differed by a median 0.013 eV (1%). But three of those searches ended with another path or site, and had values up to fourfold, or 1.5 eV, apart. RPBE has no dispersion term, so can put a state that dispersion binds, as it does a large adsorbed molecule, far too high. The methods' agreement is therefore also counted without it. A value “on a cluster” is a hybrid's on the slab, corrected to the named method on a cluster that is cut from it, and so isn't independent of that hybrid's."}, {"for": ["GaN(10-10), with one NH₂ on each top Ga and one H on each top N", "aminated monoclinic HfO₂(001), with 3.8 bridging NH₂ and 3.8 bridging OH per nm²", "amorphous Si₃N₄ with 4.3 NH₂ and 4.3 NH per nm²", "hydroxylated MgO(111), with 13.1 bridging OH per nm²", "hydroxylated monoclinic HfO₂(001), with 7.6 bridging OH per nm²", "hydroxylated monoclinic ZrO₂(-111), with 4.5 bridging OH per nm²", "hydroxylated monoclinic ZrO₂(001), with 7.5 bridging OH per nm²", "hydroxylated β-Ga₂O₃(010), with 5.8 terminal OH and 5.8 bridging OH per nm²"], "about": "Plane-wave PAW DFT on slabs in VASP 6.6.1, with no zero-point terms. A learned potential proposed the structures, r²SCAN+rVV10 converged them, and any other method is a single point on those. This sort of step missed our check against measurements. Against 4 measured apparent activation energies, of silanes with silica's OH and of water with Al–CH₃, with zero-point terms added, r²SCAN+rVV10 was off by 0.27 eV on average (31% of their mean size), and too low in 2. On the same structures the error was 0.26 eV (30%) in HSE06-D3(BJ), 0.28 eV (33%) in rev-vdW-DF2, 0.48 eV (56%) in RPBE. Of 5 differences over 0.3 eV between those cases, r²SCAN+rVV10 had the right sign in 3, and was off by 0.45 eV (55%) on average. One reference was measured in supercritical CO₂, and one is our slope through two measured rates. No barrier of a metal precursor, or on a nitride, was checked. As a rough test of energies, one molecule's ligand exchanges in r²SCAN+rVV10 released this share of a whole cycle's measured heat, which includes the film's condensation: 72% for Al₂O₃. These checks, and any counts of repeated searches, are from calculations in our DFT code, another code. On our DFT code's structures for 81 cases, VASP's barriers and energies differed from that code's by a mean 0.016 eV in r²SCAN+rVV10 (1.4% of their mean size), by 0.009 eV or less in HSE06-D3(BJ) and RPBE (under 1%), and by 0.031 eV in rev-vdW-DF2 (3%). In the 38 quickest of 64 cases that were repeated whole, r²SCAN+rVV10's values differed by a median 0.013 eV (1%). But three of those searches ended with another path or site, and had values up to fourfold, or 1.5 eV, apart. RPBE has no dispersion term, so can put a state that dispersion binds, as it does a large adsorbed molecule, far too high. The methods' agreement is therefore also counted without it."}, {"for": ["Si(100)-(2×1), with one NH₂ and one H on each dimer, and every NH₂ on the same side of the row", "Si(100)-(2×1), with one OH and one H on each dimer, and every OH on the same side of the row", "Si(111), with one OH on each top Si atom", "dried amorphous SiO₂, with strained, exposed Si and 1.4 free OH per nm²", "α-cristobalite SiO₂(101) with 4.9 NH₂ per nm²"], "about": "Plane-wave PAW DFT on slabs in VASP 6.6.1, with no zero-point terms. A learned potential proposed the structures, r²SCAN+rVV10 converged them, and any other method is a single point on those. This sort of step missed our check against measurements. Against 4 measured apparent activation energies, of silanes with silica's OH and of water with Al–CH₃, with zero-point terms added, r²SCAN+rVV10 was off by 0.27 eV on average (31% of their mean size), and too low in 2. On the same structures the error was 0.26 eV (30%) in HSE06-D3(BJ), 0.28 eV (33%) in rev-vdW-DF2, 0.48 eV (56%) in RPBE. Of 5 differences over 0.3 eV between those cases, r²SCAN+rVV10 had the right sign in 3, and was off by 0.45 eV (55%) on average. One reference was measured in supercritical CO₂, and one is our slope through two measured rates. No barrier of a metal precursor, or on a nitride, was checked. As a rough test of energies, one molecule's ligand exchanges in r²SCAN+rVV10 released this share of a whole cycle's measured heat, which includes the film's condensation: 72% for Al₂O₃. These checks, and any counts of repeated searches, are from calculations in our DFT code, another code. On our DFT code's structures for 81 cases, VASP's barriers and energies differed from that code's by a mean 0.016 eV in r²SCAN+rVV10 (1.4% of their mean size), by 0.009 eV or less in HSE06-D3(BJ) and RPBE (under 1%), and by 0.031 eV in rev-vdW-DF2 (3%). In the 38 quickest of 64 cases that were repeated whole, r²SCAN+rVV10's values differed by a median 0.013 eV (1%). But three of those searches ended with another path or site, and had values up to fourfold, or 1.5 eV, apart. RPBE has no dispersion term, so can put a state that dispersion binds, as it does a large adsorbed molecule, far too high. The methods' agreement is therefore also counted without it. A value “on a cluster” is a hybrid's on the slab, corrected to the named method on a cluster that is cut from it, and so isn't independent of that hybrid's."}], "members": [{"member": "4H-SiC(0001), with one H on each top Si atom", "note": "Its own record lists a doubt.", "r²SCAN+rVV10": 2.0, "HSE06-D3(BJ)": 1.89, "rev-vdW-DF2": 1.88, "RPBE": 2.65, "ωB97M-V on a cluster": 2.11}, {"member": "GaN(10-10), with one NH₂ on each top Ga and one H on each top N", "note": "Its own record lists a doubt.", "r²SCAN+rVV10": 0.97, "HSE06-D3(BJ)": 0.93, "rev-vdW-DF2": 0.98, "RPBE": 1.79}, {"member": "Si(100)-(2×1), with one NH₂ and one H on each dimer, and every NH₂ on the same side of the row", "r²SCAN+rVV10": 0.89, "HSE06-D3(BJ)": 0.91, "rev-vdW-DF2": 0.81, "RPBE": 1.4}, {"member": "Si(100)-(2×1), with one OH and one H on each dimer, and every OH on the same side of the row", "r²SCAN+rVV10": 0.39, "CCSD(T) on a cluster": 0.39, "HSE06-D3(BJ)": 0.39, "rev-vdW-DF2": 0.36, "RPBE": 0.77, "ωB97M-V on a cluster": 0.4}, {"member": "Si(111), with one H on each top Si atom", "note": "Its own record lists a doubt.", "r²SCAN+rVV10": 1.04, "HSE06-D3(BJ)": 0.97, "rev-vdW-DF2": 0.98, "RPBE": 1.66, "ωB97M-V on a cluster": 1.19}, {"member": "Si(111), with one OH on each top Si atom", "r²SCAN+rVV10": 0.37, "CCSD(T) on a cluster": 0.42, "HSE06-D3(BJ)": 0.39, "rev-vdW-DF2": 0.32, "RPBE": 1.06, "ωB97M-V on a cluster": 0.39}, {"member": "aminated monoclinic HfO₂(001), with 3.8 bridging NH₂ and 3.8 bridging OH per nm²", "note": "Its own record lists a doubt. Its largest rise ends at a product far above its lowest.", "r²SCAN+rVV10": 1.42, "HSE06-D3(BJ)": 1.42, "rev-vdW-DF2": 1.43, "RPBE": 1.9}, {"member": "amorphous Si₃N₄ with 4.3 NH₂ and 4.3 NH per nm²", "note": "It lies at whichever site of one amorphous patch its own search chose, so a difference from another member can be that of their sites.", "r²SCAN+rVV10": 1.2, "HSE06-D3(BJ)": 1.18, "rev-vdW-DF2": 1.15, "RPBE": 1.99}, {"member": "dried amorphous SiO₂, with strained, exposed Si and 1.4 free OH per nm²", "note": "Its own record lists a doubt. It lies at whichever site of one amorphous patch its own search chose, so a difference from another member can be that of their sites.", "r²SCAN+rVV10": 0.7, "CCSD(T) on a cluster": 0.7, "HSE06-D3(BJ)": 0.72, "rev-vdW-DF2": 0.64, "RPBE": 0.94, "ωB97M-V on a cluster": 0.72}, {"member": "hydroxylated MgO(111), with 13.1 bridging OH per nm²", "note": "Its own record lists a doubt.", "r²SCAN+rVV10": 0.83, "HSE06-D3(BJ)": 0.76, "rev-vdW-DF2": 0.79, "RPBE": 1.74}, {"member": "hydroxylated monoclinic HfO₂(001), with 7.6 bridging OH per nm²", "note": "Its own record lists a doubt. Its barrier is out of a deeper well, in which a bond has already changed.", "r²SCAN+rVV10": 0.78, "HSE06-D3(BJ)": 0.86, "rev-vdW-DF2": 0.65, "RPBE": 1.02}, {"member": "hydroxylated monoclinic ZrO₂(-111), with 4.5 bridging OH per nm²", "note": "Its own record lists a doubt. ", "r²SCAN+rVV10": 0.83, "HSE06-D3(BJ)": 0.9, "rev-vdW-DF2": 0.8, "RPBE": 0.97}, {"member": "hydroxylated monoclinic ZrO₂(001), with 7.5 bridging OH per nm²", "note": "Its own record lists a doubt. Its barrier is out of a deeper well, in which a bond has already changed.", "r²SCAN+rVV10": 0.78, "HSE06-D3(BJ)": 0.87, "rev-vdW-DF2": 0.66, "RPBE": 1.03}, {"member": "hydroxylated β-Ga₂O₃(010), with 5.8 terminal OH and 5.8 bridging OH per nm²", "note": "Its own record lists a doubt.", "r²SCAN+rVV10": 0.54, "HSE06-D3(BJ)": 0.53, "rev-vdW-DF2": 0.46, "RPBE": 0.9}, {"member": "α-cristobalite SiO₂(101) with 4.9 NH₂ per nm²", "r²SCAN+rVV10": 1.29, "CCSD(T) on a cluster": 1.43, "HSE06-D3(BJ)": 1.31, "rev-vdW-DF2": 1.23, "RPBE": 1.76, "ωB97M-V on a cluster": 1.42}], "agreement": {"margin": 0.03, "all methods but RPBE and ωB97M-V on a cluster and CCSD(T) on a cluster": {"on_each_member's_sign": {"agree": 15, "disagree": 0}, "on_each_pair's_order": {"agree": 92, "disagree": 2, "too_close_to_tell": 11}}, "all methods": {"on_each_member's_sign": {"agree": 15, "disagree": 0}, "on_each_pair's_order": {"agree": 80, "disagree": 15, "too_close_to_tell": 10}}, "HSE06-D3(BJ) against r²SCAN+rVV10": {"on_each_member's_sign": {"agree": 15, "disagree": 0}, "on_each_pair's_order": {"agree": 96, "disagree": 2, "too_close_to_tell": 7}, "mean_difference": 0.0, "mean_absolute_difference_as_percent_of_the_mean_size": 4.6, "mean_absolute_difference_in_changes_between_members_as_percent_of_their_mean_size": 14.0}, "rev-vdW-DF2 against r²SCAN+rVV10": {"on_each_member's_sign": {"agree": 15, "disagree": 0}, "on_each_pair's_order": {"agree": 97, "disagree": 0, "too_close_to_tell": 8}, "mean_difference": -0.0593, "mean_absolute_difference_as_percent_of_the_mean_size": 6.6, "mean_absolute_difference_in_changes_between_members_as_percent_of_their_mean_size": 10.4}, "RPBE against r²SCAN+rVV10": {"on_each_member's_sign": {"agree": 15, "disagree": 0}, "on_each_pair's_order": {"agree": 87, "disagree": 11, "too_close_to_tell": 7}, "mean_difference": 0.503, "mean_absolute_difference_as_percent_of_the_mean_size": 53.8, "mean_absolute_difference_in_changes_between_members_as_percent_of_their_mean_size": 60.1}, "ωB97M-V on a cluster against r²SCAN+rVV10": {"on_each_member's_sign": {"agree": 6, "disagree": 0}, "on_each_pair's_order": {"agree": 14, "disagree": 0, "too_close_to_tell": 1}, "mean_difference": 0.0733, "mean_absolute_difference_as_percent_of_the_mean_size": 7.6, "mean_absolute_difference_in_changes_between_members_as_percent_of_their_mean_size": 10.0}, "CCSD(T) on a cluster against r²SCAN+rVV10": {"on_each_member's_sign": {"agree": 4, "disagree": 0}, "on_each_pair's_order": {"agree": 5, "disagree": 0, "too_close_to_tell": 1}, "mean_difference": 0.0475, "mean_absolute_difference_as_percent_of_the_mean_size": 6.9, "mean_absolute_difference_in_changes_between_members_as_percent_of_their_mean_size": 15.3}}}, {"quantity": "the saddle's energy from the gas, in eV", "methods_and_checks": [{"for": ["4H-SiC(0001), with one H on each top Si atom", "Si(111), with one H on each top Si atom"], "about": "Plane-wave PAW DFT on slabs in VASP 6.6.1, with no zero-point terms. A learned potential proposed the structures, r²SCAN+rVV10 converged them, and any other method is a single point on those. This sort of step hasn't been checked against measurements. Where 17 of our saddles' energies from the gas were set against experiments, mostly for small molecules on silicon and metals, r²SCAN+rVV10 was off by 0.38 eV on average (70% of their mean size), and too low in 16. On the same structures the error was 0.30 eV (55%) in rev-vdW-DF2, 0.28 eV (51%) in RPBE. These checks, and any counts of repeated searches, are from calculations in our DFT code, another code. On our DFT code's structures for 81 cases, VASP's barriers and energies differed from that code's by a mean 0.016 eV in r²SCAN+rVV10 (1.4% of their mean size), by 0.009 eV or less in HSE06-D3(BJ) and RPBE (under 1%), and by 0.031 eV in rev-vdW-DF2 (3%). In the 38 quickest of 64 cases that were repeated whole, r²SCAN+rVV10's values differed by a median 0.013 eV (1%). But three of those searches ended with another path or site, and had values up to fourfold, or 1.5 eV, apart. RPBE has no dispersion term, so can put a state that dispersion binds, as it does a large adsorbed molecule, far too high. The methods' agreement is therefore also counted without it. A value “on a cluster” is a hybrid's on the slab, corrected to the named method on a cluster that is cut from it, and so isn't independent of that hybrid's."}, {"for": ["GaN(10-10), with one NH₂ on each top Ga and one H on each top N", "aminated monoclinic HfO₂(001), with 3.8 bridging NH₂ and 3.8 bridging OH per nm²", "amorphous Si₃N₄ with 4.3 NH₂ and 4.3 NH per nm²", "hydroxylated MgO(111), with 13.1 bridging OH per nm²", "hydroxylated monoclinic HfO₂(001), with 7.6 bridging OH per nm²", "hydroxylated monoclinic ZrO₂(-111), with 4.5 bridging OH per nm²", "hydroxylated monoclinic ZrO₂(001), with 7.5 bridging OH per nm²", "hydroxylated β-Ga₂O₃(010), with 5.8 terminal OH and 5.8 bridging OH per nm²"], "about": "Plane-wave PAW DFT on slabs in VASP 6.6.1, with no zero-point terms. A learned potential proposed the structures, r²SCAN+rVV10 converged them, and any other method is a single point on those. This sort of step missed our check against measurements. Against 4 measured apparent activation energies, of silanes with silica's OH and of water with Al–CH₃, with zero-point terms added, r²SCAN+rVV10 was off by 0.27 eV on average (31% of their mean size), and too low in 2. On the same structures the error was 0.26 eV (30%) in HSE06-D3(BJ), 0.28 eV (33%) in rev-vdW-DF2, 0.48 eV (56%) in RPBE. Of 5 differences over 0.3 eV between those cases, r²SCAN+rVV10 had the right sign in 3, and was off by 0.45 eV (55%) on average. One reference was measured in supercritical CO₂, and one is our slope through two measured rates. No barrier of a metal precursor, or on a nitride, was checked. As a rough test of energies, one molecule's ligand exchanges in r²SCAN+rVV10 released this share of a whole cycle's measured heat, which includes the film's condensation: 72% for Al₂O₃. These checks, and any counts of repeated searches, are from calculations in our DFT code, another code. On our DFT code's structures for 81 cases, VASP's barriers and energies differed from that code's by a mean 0.016 eV in r²SCAN+rVV10 (1.4% of their mean size), by 0.009 eV or less in HSE06-D3(BJ) and RPBE (under 1%), and by 0.031 eV in rev-vdW-DF2 (3%). In the 38 quickest of 64 cases that were repeated whole, r²SCAN+rVV10's values differed by a median 0.013 eV (1%). But three of those searches ended with another path or site, and had values up to fourfold, or 1.5 eV, apart. RPBE has no dispersion term, so can put a state that dispersion binds, as it does a large adsorbed molecule, far too high. The methods' agreement is therefore also counted without it."}, {"for": ["Si(100)-(2×1), with one NH₂ and one H on each dimer, and every NH₂ on the same side of the row", "Si(100)-(2×1), with one OH and one H on each dimer, and every OH on the same side of the row", "Si(111), with one OH on each top Si atom", "dried amorphous SiO₂, with strained, exposed Si and 1.4 free OH per nm²", "α-cristobalite SiO₂(101) with 4.9 NH₂ per nm²"], "about": "Plane-wave PAW DFT on slabs in VASP 6.6.1, with no zero-point terms. A learned potential proposed the structures, r²SCAN+rVV10 converged them, and any other method is a single point on those. This sort of step missed our check against measurements. Against 4 measured apparent activation energies, of silanes with silica's OH and of water with Al–CH₃, with zero-point terms added, r²SCAN+rVV10 was off by 0.27 eV on average (31% of their mean size), and too low in 2. On the same structures the error was 0.26 eV (30%) in HSE06-D3(BJ), 0.28 eV (33%) in rev-vdW-DF2, 0.48 eV (56%) in RPBE. Of 5 differences over 0.3 eV between those cases, r²SCAN+rVV10 had the right sign in 3, and was off by 0.45 eV (55%) on average. One reference was measured in supercritical CO₂, and one is our slope through two measured rates. No barrier of a metal precursor, or on a nitride, was checked. As a rough test of energies, one molecule's ligand exchanges in r²SCAN+rVV10 released this share of a whole cycle's measured heat, which includes the film's condensation: 72% for Al₂O₃. These checks, and any counts of repeated searches, are from calculations in our DFT code, another code. On our DFT code's structures for 81 cases, VASP's barriers and energies differed from that code's by a mean 0.016 eV in r²SCAN+rVV10 (1.4% of their mean size), by 0.009 eV or less in HSE06-D3(BJ) and RPBE (under 1%), and by 0.031 eV in rev-vdW-DF2 (3%). In the 38 quickest of 64 cases that were repeated whole, r²SCAN+rVV10's values differed by a median 0.013 eV (1%). But three of those searches ended with another path or site, and had values up to fourfold, or 1.5 eV, apart. RPBE has no dispersion term, so can put a state that dispersion binds, as it does a large adsorbed molecule, far too high. The methods' agreement is therefore also counted without it. A value “on a cluster” is a hybrid's on the slab, corrected to the named method on a cluster that is cut from it, and so isn't independent of that hybrid's."}], "members": [{"member": "4H-SiC(0001), with one H on each top Si atom", "note": "Its own record lists a doubt.", "r²SCAN+rVV10": 1.56, "HSE06-D3(BJ)": 1.33, "rev-vdW-DF2": 1.44, "RPBE": 2.65, "ωB97M-V on a cluster": 1.56}, {"member": "GaN(10-10), with one NH₂ on each top Ga and one H on each top N", "note": "Its own record lists a doubt.", "r²SCAN+rVV10": 0.34, "HSE06-D3(BJ)": 0.24, "rev-vdW-DF2": 0.45, "RPBE": 1.79}, {"member": "Si(100)-(2×1), with one NH₂ and one H on each dimer, and every NH₂ on the same side of the row", "r²SCAN+rVV10": 0.36, "HSE06-D3(BJ)": 0.31, "rev-vdW-DF2": 0.3, "RPBE": 1.4, "ωB97M-V on a cluster": 0.4}, {"member": "Si(100)-(2×1), with one OH and one H on each dimer, and every OH on the same side of the row", "r²SCAN+rVV10": -0.35, "CCSD(T) on a cluster": -0.3, "HSE06-D3(BJ)": -0.34, "rev-vdW-DF2": -0.4, "RPBE": 0.77, "ωB97M-V on a cluster": -0.34}, {"member": "Si(111), with one H on each top Si atom", "note": "Its own record lists a doubt.", "r²SCAN+rVV10": 0.63, "HSE06-D3(BJ)": 0.42, "rev-vdW-DF2": 0.54, "RPBE": 1.66, "ωB97M-V on a cluster": 0.68}, {"member": "Si(111), with one OH on each top Si atom", "r²SCAN+rVV10": -0.23, "CCSD(T) on a cluster": -0.15, "HSE06-D3(BJ)": -0.17, "rev-vdW-DF2": -0.27, "RPBE": 1.06, "ωB97M-V on a cluster": -0.19}, {"member": "aminated monoclinic HfO₂(001), with 3.8 bridging NH₂ and 3.8 bridging OH per nm²", "note": "Its own record lists a doubt. Its largest rise ends at a product far above its lowest.", "r²SCAN+rVV10": 0.23, "HSE06-D3(BJ)": 0.01, "rev-vdW-DF2": 0.35, "RPBE": 1.9}, {"member": "amorphous Si₃N₄ with 4.3 NH₂ and 4.3 NH per nm²", "note": "It lies at whichever site of one amorphous patch its own search chose, so a difference from another member can be that of their sites.", "r²SCAN+rVV10": 0.5, "HSE06-D3(BJ)": 0.35, "rev-vdW-DF2": 0.51, "RPBE": 1.99}, {"member": "dried amorphous SiO₂, with strained, exposed Si and 1.4 free OH per nm²", "note": "Its own record lists a doubt. It lies at whichever site of one amorphous patch its own search chose, so a difference from another member can be that of their sites.", "r²SCAN+rVV10": -0.64, "CCSD(T) on a cluster": -0.62, "HSE06-D3(BJ)": -0.66, "rev-vdW-DF2": -0.67, "RPBE": 0.94, "ωB97M-V on a cluster": -0.65}, {"member": "hydroxylated MgO(111), with 13.1 bridging OH per nm²", "note": "Its own record lists a doubt.", "r²SCAN+rVV10": 0.27, "HSE06-D3(BJ)": 0.03, "rev-vdW-DF2": 0.31, "RPBE": 1.74}, {"member": "hydroxylated monoclinic HfO₂(001), with 7.6 bridging OH per nm²", "note": "Its own record lists a doubt. Its barrier is out of a deeper well, in which a bond has already changed.", "r²SCAN+rVV10": -1.01, "HSE06-D3(BJ)": -1.14, "rev-vdW-DF2": -0.8, "RPBE": 0.93}, {"member": "hydroxylated monoclinic ZrO₂(-111), with 4.5 bridging OH per nm²", "note": "Its own record lists a doubt. ", "r²SCAN+rVV10": -0.82, "HSE06-D3(BJ)": -1.1, "rev-vdW-DF2": -0.64, "RPBE": 0.97}, {"member": "hydroxylated monoclinic ZrO₂(001), with 7.5 bridging OH per nm²", "note": "Its own record lists a doubt. Its barrier is out of a deeper well, in which a bond has already changed.", "r²SCAN+rVV10": -0.64, "HSE06-D3(BJ)": -0.8, "rev-vdW-DF2": -0.54, "RPBE": 1.03}, {"member": "hydroxylated β-Ga₂O₃(010), with 5.8 terminal OH and 5.8 bridging OH per nm²", "note": "Its own record lists a doubt.", "r²SCAN+rVV10": -0.47, "HSE06-D3(BJ)": -0.38, "rev-vdW-DF2": -0.41, "RPBE": 0.9}, {"member": "α-cristobalite SiO₂(101) with 4.9 NH₂ per nm²", "r²SCAN+rVV10": 0.63, "CCSD(T) on a cluster": 0.74, "HSE06-D3(BJ)": 0.61, "rev-vdW-DF2": 0.62, "RPBE": 1.76, "ωB97M-V on a cluster": 0.73}], "agreement": {"margin": 0.03, "all methods but RPBE and ωB97M-V on a cluster and CCSD(T) on a cluster": {"on_each_member's_sign": {"agree": 13, "disagree": 0, "too_close_to_tell": 2}, "on_each_pair's_order": {"agree": 96, "disagree": 4, "too_close_to_tell": 5}}, "all methods": {"on_each_member's_sign": {"agree": 6, "disagree": 7, "too_close_to_tell": 2}, "on_each_pair's_order": {"agree": 78, "disagree": 20, "too_close_to_tell": 7}}, "HSE06-D3(BJ) against r²SCAN+rVV10": {"on_each_member's_sign": {"agree": 13, "disagree": 0, "too_close_to_tell": 2}, "on_each_pair's_order": {"agree": 101, "disagree": 0, "too_close_to_tell": 4}, "mean_difference": -0.11, "mean_absolute_difference_as_percent_of_the_mean_size": 22.7, "mean_absolute_difference_in_changes_between_members_as_percent_of_their_mean_size": 17.2}, "rev-vdW-DF2 against r²SCAN+rVV10": {"on_each_member's_sign": {"agree": 15, "disagree": 0}, "on_each_pair's_order": {"agree": 96, "disagree": 2, "too_close_to_tell": 7}, "mean_difference": 0.0287, "mean_absolute_difference_as_percent_of_the_mean_size": 14.2, "mean_absolute_difference_in_changes_between_members_as_percent_of_their_mean_size": 14.6}, "RPBE against r²SCAN+rVV10": {"on_each_member's_sign": {"agree": 8, "disagree": 7}, "on_each_pair's_order": {"agree": 78, "disagree": 18, "too_close_to_tell": 9}, "mean_difference": 1.41, "mean_absolute_difference_as_percent_of_the_mean_size": 243.4, "mean_absolute_difference_in_changes_between_members_as_percent_of_their_mean_size": 42.5}, "ωB97M-V on a cluster against r²SCAN+rVV10": {"on_each_member's_sign": {"agree": 7, "disagree": 0}, "on_each_pair's_order": {"agree": 20, "disagree": 0, "too_close_to_tell": 1}, "mean_difference": 0.0329, "mean_absolute_difference_as_percent_of_the_mean_size": 5.7, "mean_absolute_difference_in_changes_between_members_as_percent_of_their_mean_size": 4.9}, "CCSD(T) on a cluster against r²SCAN+rVV10": {"on_each_member's_sign": {"agree": 4, "disagree": 0}, "on_each_pair's_order": {"agree": 6, "disagree": 0}, "mean_difference": 0.065, "mean_absolute_difference_as_percent_of_the_mean_size": 14.1, "mean_absolute_difference_in_changes_between_members_as_percent_of_their_mean_size": 7.6}}}, {"quantity": "the adsorption energy, in eV"}, {"quantity": "the reaction energy, in eV", "methods_and_checks": [{"for": ["4H-SiC(0001), with one H on each top Si atom", "Si(111), with one H on each top Si atom"], "about": "Plane-wave PAW DFT on slabs in VASP 6.6.1, with no zero-point terms. A learned potential proposed the structures, r²SCAN+rVV10 converged them, and any other method is a single point on those. This sort of step hasn't been checked against measurements. Where 17 of our saddles' energies from the gas were set against experiments, mostly for small molecules on silicon and metals, r²SCAN+rVV10 was off by 0.38 eV on average (70% of their mean size), and too low in 16. On the same structures the error was 0.30 eV (55%) in rev-vdW-DF2, 0.28 eV (51%) in RPBE. These checks, and any counts of repeated searches, are from calculations in our DFT code, another code. On our DFT code's structures for 81 cases, VASP's barriers and energies differed from that code's by a mean 0.016 eV in r²SCAN+rVV10 (1.4% of their mean size), by 0.009 eV or less in HSE06-D3(BJ) and RPBE (under 1%), and by 0.031 eV in rev-vdW-DF2 (3%). In the 38 quickest of 64 cases that were repeated whole, r²SCAN+rVV10's values differed by a median 0.013 eV (1%). But three of those searches ended with another path or site, and had values up to fourfold, or 1.5 eV, apart. RPBE has no dispersion term, so can put a state that dispersion binds, as it does a large adsorbed molecule, far too high. The methods' agreement is therefore also counted without it. A value “on a cluster” is a hybrid's on the slab, corrected to the named method on a cluster that is cut from it, and so isn't independent of that hybrid's."}, {"for": ["GaN(10-10), with one NH₂ on each top Ga and one H on each top N", "aminated monoclinic HfO₂(001), with 3.8 bridging NH₂ and 3.8 bridging OH per nm²", "amorphous Si₃N₄ with 4.3 NH₂ and 4.3 NH per nm²", "hydroxylated MgO(111), with 13.1 bridging OH per nm²", "hydroxylated monoclinic HfO₂(001), with 7.6 bridging OH per nm²", "hydroxylated monoclinic ZrO₂(-111), with 4.5 bridging OH per nm²", "hydroxylated monoclinic ZrO₂(001), with 7.5 bridging OH per nm²", "hydroxylated β-Ga₂O₃(010), with 5.8 terminal OH and 5.8 bridging OH per nm²"], "about": "Plane-wave PAW DFT on slabs in VASP 6.6.1, with no zero-point terms. A learned potential proposed the structures, r²SCAN+rVV10 converged them, and any other method is a single point on those. This sort of step missed our check against measurements. Against 4 measured apparent activation energies, of silanes with silica's OH and of water with Al–CH₃, with zero-point terms added, r²SCAN+rVV10 was off by 0.27 eV on average (31% of their mean size), and too low in 2. On the same structures the error was 0.26 eV (30%) in HSE06-D3(BJ), 0.28 eV (33%) in rev-vdW-DF2, 0.48 eV (56%) in RPBE. Of 5 differences over 0.3 eV between those cases, r²SCAN+rVV10 had the right sign in 3, and was off by 0.45 eV (55%) on average. One reference was measured in supercritical CO₂, and one is our slope through two measured rates. No barrier of a metal precursor, or on a nitride, was checked. As a rough test of energies, one molecule's ligand exchanges in r²SCAN+rVV10 released this share of a whole cycle's measured heat, which includes the film's condensation: 72% for Al₂O₃. These checks, and any counts of repeated searches, are from calculations in our DFT code, another code. On our DFT code's structures for 81 cases, VASP's barriers and energies differed from that code's by a mean 0.016 eV in r²SCAN+rVV10 (1.4% of their mean size), by 0.009 eV or less in HSE06-D3(BJ) and RPBE (under 1%), and by 0.031 eV in rev-vdW-DF2 (3%). In the 38 quickest of 64 cases that were repeated whole, r²SCAN+rVV10's values differed by a median 0.013 eV (1%). But three of those searches ended with another path or site, and had values up to fourfold, or 1.5 eV, apart. RPBE has no dispersion term, so can put a state that dispersion binds, as it does a large adsorbed molecule, far too high. The methods' agreement is therefore also counted without it."}, {"for": ["Si(100)-(2×1), with one NH₂ and one H on each dimer, and every NH₂ on the same side of the row", "Si(100)-(2×1), with one OH and one H on each dimer, and every OH on the same side of the row", "Si(111), with one OH on each top Si atom", "dried amorphous SiO₂, with strained, exposed Si and 1.4 free OH per nm²", "α-cristobalite SiO₂(101) with 4.9 NH₂ per nm²"], "about": "Plane-wave PAW DFT on slabs in VASP 6.6.1, with no zero-point terms. A learned potential proposed the structures, r²SCAN+rVV10 converged them, and any other method is a single point on those. This sort of step missed our check against measurements. Against 4 measured apparent activation energies, of silanes with silica's OH and of water with Al–CH₃, with zero-point terms added, r²SCAN+rVV10 was off by 0.27 eV on average (31% of their mean size), and too low in 2. On the same structures the error was 0.26 eV (30%) in HSE06-D3(BJ), 0.28 eV (33%) in rev-vdW-DF2, 0.48 eV (56%) in RPBE. Of 5 differences over 0.3 eV between those cases, r²SCAN+rVV10 had the right sign in 3, and was off by 0.45 eV (55%) on average. One reference was measured in supercritical CO₂, and one is our slope through two measured rates. No barrier of a metal precursor, or on a nitride, was checked. As a rough test of energies, one molecule's ligand exchanges in r²SCAN+rVV10 released this share of a whole cycle's measured heat, which includes the film's condensation: 72% for Al₂O₃. These checks, and any counts of repeated searches, are from calculations in our DFT code, another code. On our DFT code's structures for 81 cases, VASP's barriers and energies differed from that code's by a mean 0.016 eV in r²SCAN+rVV10 (1.4% of their mean size), by 0.009 eV or less in HSE06-D3(BJ) and RPBE (under 1%), and by 0.031 eV in rev-vdW-DF2 (3%). In the 38 quickest of 64 cases that were repeated whole, r²SCAN+rVV10's values differed by a median 0.013 eV (1%). But three of those searches ended with another path or site, and had values up to fourfold, or 1.5 eV, apart. RPBE has no dispersion term, so can put a state that dispersion binds, as it does a large adsorbed molecule, far too high. The methods' agreement is therefore also counted without it. A value “on a cluster” is a hybrid's on the slab, corrected to the named method on a cluster that is cut from it, and so isn't independent of that hybrid's."}], "members": [{"member": "4H-SiC(0001), with one H on each top Si atom", "note": "Its own record lists a doubt.", "r²SCAN+rVV10": 0.32, "HSE06-D3(BJ)": 0.1, "rev-vdW-DF2": 0.26, "RPBE": 0.37, "ωB97M-V on a cluster": 0.3}, {"member": "GaN(10-10), with one NH₂ on each top Ga and one H on each top N", "note": "Its own record lists a doubt.", "r²SCAN+rVV10": -0.36, "HSE06-D3(BJ)": -0.42, "rev-vdW-DF2": -0.29, "RPBE": -0.15}, {"member": "Si(100)-(2×1), with one NH₂ and one H on each dimer, and every NH₂ on the same side of the row", "r²SCAN+rVV10": -0.37, "HSE06-D3(BJ)": -0.44, "rev-vdW-DF2": -0.36, "RPBE": -0.19}, {"member": "Si(100)-(2×1), with one OH and one H on each dimer, and every OH on the same side of the row", "r²SCAN+rVV10": -0.75, "CCSD(T) on a cluster": -0.84, "HSE06-D3(BJ)": -0.78, "rev-vdW-DF2": -0.71, "RPBE": -0.56, "ωB97M-V on a cluster": -0.81}, {"member": "Si(111), with one H on each top Si atom", "note": "Its own record lists a doubt.", "r²SCAN+rVV10": -0.03, "HSE06-D3(BJ)": -0.21, "rev-vdW-DF2": -0.08, "RPBE": -0.07, "ωB97M-V on a cluster": 0.0}, {"member": "Si(111), with one OH on each top Si atom", "r²SCAN+rVV10": -0.74, "CCSD(T) on a cluster": -0.84, "HSE06-D3(BJ)": -0.78, "rev-vdW-DF2": -0.72, "RPBE": -0.6, "ωB97M-V on a cluster": -0.81}, {"member": "aminated monoclinic HfO₂(001), with 3.8 bridging NH₂ and 3.8 bridging OH per nm²", "note": "Its own record lists a doubt. Its largest rise ends at a product far above its lowest.", "r²SCAN+rVV10": -0.28, "HSE06-D3(BJ)": -0.36, "rev-vdW-DF2": -0.22, "RPBE": 0.0}, {"member": "amorphous Si₃N₄ with 4.3 NH₂ and 4.3 NH per nm²", "note": "It lies at whichever site of one amorphous patch its own search chose, so a difference from another member can be that of their sites.", "r²SCAN+rVV10": -0.5, "HSE06-D3(BJ)": -0.61, "rev-vdW-DF2": -0.49, "RPBE": -0.41}, {"member": "dried amorphous SiO₂, with strained, exposed Si and 1.4 free OH per nm²", "note": "Its own record lists a doubt. In RPBE another of its products lies lower. It lies at whichever site of one amorphous patch its own search chose, so a difference from another member can be that of their sites.", "r²SCAN+rVV10": -0.87, "HSE06-D3(BJ)": -0.9, "rev-vdW-DF2": -0.82, "RPBE": -0.63}, {"member": "hydroxylated MgO(111), with 13.1 bridging OH per nm²", "note": "Its own record lists a doubt.", "r²SCAN+rVV10": -1.2, "HSE06-D3(BJ)": -1.31, "rev-vdW-DF2": -1.12, "RPBE": -0.89}, {"member": "hydroxylated monoclinic HfO₂(001), with 7.6 bridging OH per nm²", "note": "Its own record lists a doubt. Its barrier is out of a deeper well, in which a bond has already changed.", "r²SCAN+rVV10": -0.94, "HSE06-D3(BJ)": -0.98, "rev-vdW-DF2": -0.87, "RPBE": -0.66}, {"member": "hydroxylated monoclinic ZrO₂(-111), with 4.5 bridging OH per nm²", "note": "Its own record lists a doubt. ", "r²SCAN+rVV10": -1.01, "HSE06-D3(BJ)": -1.14, "rev-vdW-DF2": -0.91, "RPBE": -0.86}, {"member": "hydroxylated monoclinic ZrO₂(001), with 7.5 bridging OH per nm²", "note": "Its own record lists a doubt. Its barrier is out of a deeper well, in which a bond has already changed.", "r²SCAN+rVV10": -0.94, "HSE06-D3(BJ)": -0.99, "rev-vdW-DF2": -0.87, "RPBE": -0.64}, {"member": "hydroxylated β-Ga₂O₃(010), with 5.8 terminal OH and 5.8 bridging OH per nm²", "note": "Its own record lists a doubt.", "r²SCAN+rVV10": -0.81, "HSE06-D3(BJ)": -0.81, "rev-vdW-DF2": -0.72, "RPBE": -0.65}, {"member": "α-cristobalite SiO₂(101) with 4.9 NH₂ per nm²", "r²SCAN+rVV10": -0.37, "CCSD(T) on a cluster": -0.42, "HSE06-D3(BJ)": -0.41, "rev-vdW-DF2": -0.33, "RPBE": -0.3, "ωB97M-V on a cluster": -0.4}], "agreement": {"margin": 0.03, "all methods but RPBE and ωB97M-V on a cluster and CCSD(T) on a cluster": {"on_each_member's_sign": {"agree": 14, "disagree": 0, "too_close_to_tell": 1}, "on_each_pair's_order": {"agree": 98, "disagree": 0, "too_close_to_tell": 7}}, "all methods": {"on_each_member's_sign": {"agree": 13, "disagree": 0, "too_close_to_tell": 2}, "on_each_pair's_order": {"agree": 90, "disagree": 1, "too_close_to_tell": 14}}, "HSE06-D3(BJ) against r²SCAN+rVV10": {"on_each_member's_sign": {"agree": 14, "disagree": 0, "too_close_to_tell": 1}, "on_each_pair's_order": {"agree": 98, "disagree": 0, "too_close_to_tell": 7}, "mean_difference": -0.0793, "mean_absolute_difference_as_percent_of_the_mean_size": 12.5, "mean_absolute_difference_in_changes_between_members_as_percent_of_their_mean_size": 14.3}, "rev-vdW-DF2 against r²SCAN+rVV10": {"on_each_member's_sign": {"agree": 14, "disagree": 0, "too_close_to_tell": 1}, "on_each_pair's_order": {"agree": 98, "disagree": 0, "too_close_to_tell": 7}, "mean_difference": 0.04, "mean_absolute_difference_as_percent_of_the_mean_size": 8.6, "mean_absolute_difference_in_changes_between_members_as_percent_of_their_mean_size": 11.2}, "RPBE against r²SCAN+rVV10": {"on_each_member's_sign": {"agree": 13, "disagree": 0, "too_close_to_tell": 2}, "on_each_pair's_order": {"agree": 92, "disagree": 1, "too_close_to_tell": 12}, "mean_difference": 0.174, "mean_absolute_difference_as_percent_of_the_mean_size": 28.3, "mean_absolute_difference_in_changes_between_members_as_percent_of_their_mean_size": 25.1}, "ωB97M-V on a cluster against r²SCAN+rVV10": {"on_each_member's_sign": {"agree": 4, "disagree": 0, "too_close_to_tell": 1}, "on_each_pair's_order": {"agree": 9, "disagree": 0, "too_close_to_tell": 1}, "mean_difference": -0.03, "mean_absolute_difference_as_percent_of_the_mean_size": 9.5, "mean_absolute_difference_in_changes_between_members_as_percent_of_their_mean_size": 8.4}, "CCSD(T) on a cluster against r²SCAN+rVV10": {"on_each_member's_sign": {"agree": 3, "disagree": 0}, "on_each_pair's_order": {"agree": 2, "disagree": 0, "too_close_to_tell": 1}, "mean_difference": -0.08, "mean_absolute_difference_as_percent_of_the_mean_size": 12.9, "mean_absolute_difference_in_changes_between_members_as_percent_of_their_mean_size": 13.2}}}]}